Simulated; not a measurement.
{"formula": "Ni4Cu3Ge", "space_group": "Pmma", "property": "plasma frequency and Fermi velocity", "method": {"name": "r²SCAN", "program": "The DFT code and BoltzTraP2 26.3.1", "known_error": "In our tests on 28 metals, its plasma frequencies missed the measured ones by 13% in the median and were mostly too high, most of all in the magnets Fe and FeSn, at 1.7 and 2.6 times the measured."}, "notes": ["BoltzTraP2 interpolated the bands from 3536 irreducible k-points. The sums over the Fermi surface are at 300 K, without spin–orbit coupling. The plasma frequency is Drude's, unscreened. All electrons are taken to have one mean free path λ, which isn't calculated. Correlations that make electrons heavier are left out."], "structure": {"cell": {"a": 8.145, "b": 5.23, "c": 4.169}, "sites": [["Ni", "4g", 0, 0.2512, 0], ["Ni", "4k", 0.25, 0.252, 0.391], ["Cu", "2c", 0, 0, 0.5], ["Cu", "2e", 0.25, 0, 0.8938], ["Cu", "2f", 0.25, 0.5, 0.8981], ["Ge", "2d", 0, 0.5, 0.5]], "relaxed_in": "r²SCAN", "starting_structure": "a calculated one from the Alexandria database"}, "values": {"plasma_frequency_eV": 4.26, "rms_fermi_velocity_1e5_m_per_s": 4.05, "resistivity_times_mean_free_path_1e-16_ohm_m2": 11.4, "lowest_plasma_frequency_eV": 4.01, "highest_plasma_frequency_eV": 4.49, "resistivity_times_mean_free_path_along_best_axis_1e-16_ohm_m2": 10.1, "resistivity_times_mean_free_path_along_worst_axis_1e-16_ohm_m2": 13.9}, "ground_state": {"method": "r²SCAN", "program": "dft", "energy_above_hull_meV_per_atom": 54, "magnetic_order": "none"}, "notes_on_the_results": {"notes": ["The plasma frequency is 4.49 eV along a, 4.28 along c and 4.01 along b, with a root mean square of 4.26. On their own k-mesh, these sums have 0.47 states per eV and atom at the Fermi level.", "The resistivity times λ is 10.1 × 10⁻¹⁶ Ω m² along a, 10.9 along c and 13.9 along b, with a harmonic mean of 11.4."]}, "run_times": {"this_property": ["r²SCAN single point with band energies, 17 runs (16 atoms, 252 k-points): from 15 s (bands at 84 k-points) to 65 s (bands at 438 k-points) on 16 vCPUs, summing to 12 min.", "BoltzTraP2, band interpolation and Boltzmann transport, 4 runs (16 atoms, 12 bands): from 3 s (84 irreducible k-points) to 10 s (1,314 irreducible k-points) on 4 vCPUs (AMD EPYC), summing to 22 s.", "BoltzTraP2, band interpolation and Boltzmann transport (16 atoms, 12 bands, 3,536 irreducible k-points): 36 s on 32 vCPUs (AMD EPYC).", "Together these used 3.6 vCPU-hours."]}}